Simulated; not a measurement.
{"formula": "MgTi2O5", "space_group": "Cmcm", "property": "point defect", "of": {"defect": "O vacancy", "site": ["O", "8f", 0, 0.0465, 0.113]}, "method": {"name": "DD-RSH-CAM supercell at one k-point, with the atoms held where r²SCAN left them after a search in PBEsol, and corrected for its size", "program": "VASP 6.6.1, with our DFT code for the band gap and the permittivities, and pydefect 0.10.1 for the correction", "known_error": "Seven anion vacancies' levels were 0.2 eV from measured ones on average."}, "notes": ["VASP then ran DD-RSH-CAM on three of the defect's structures and on the perfect cell, with the atoms held. Those are the states that were stable in r²SCAN or might become so, and the hybrid hasn't tested any other charge. The valence-band top is the perfect cell's highest level, moved by r²SCAN's step from its k-point to the true top, and the gap of 5.9 eV is DD-RSH-CAM's by our DFT code. DD-RSH-CAM's share of exact exchange falls from 100% at short range to 21% at long range, which is the inverse of the crystal's electronic permittivity, and is half way between at 0.3 Å. Where a band edge is made of d levels whose shell isn't full, DD-RSH-CAM's gap can be far too wide: by 1 to 3 eV in the monoxides from MnO to NiO (Liu et al., 2020, J. Phys.: Condens. Matter 32, 015502). In our tests it is 0.7 eV too wide in TiO₂, whose shell is empty, and in LiCoO₂, whose cobalt has no moment, it is 6.5 eV where HSE06 gives 4.2.", "The remaining notes are on the crystal's structure and ground state.", "In a wide-gap oxide of Ti, V, Nb, Ta, Mo or W, the gap in r²SCAN is typically 0 to 15% below the measured edge of absorption, by our tests."], "caution": "Some of these results are doubtful; see the notes after them.", "structure": {"cell": {"a": 3.729, "b": 9.725, "c": 10.015}, "sites": [["Mg", "4c", 0, 0.196, 0.25], ["Ti", "8f", 0, 0.1328, 0.5672], ["O", "4c", 0, 0.7832, 0.25], ["O", "8f", 0, 0.0465, 0.113], ["O", "8f", 0, 0.3137, 0.0623]], "relaxed_in": "r²SCAN", "starting_structure": "a calculated one from the Materials Project"}, "values": {"host_band_gap_eV": 5.93, "stable_charges": [2, 1, 0], "further_charges_may_be_stable": true, "transition_levels": [{"charges": "+2/+1", "above_valence_band_eV": 4.06, "below_conduction_band_eV": 1.87}, {"charges": "+1/0", "above_valence_band_eV": 5.69, "below_conduction_band_eV": 0.24}]}, "ground_state": {"method": "r²SCAN", "program": "our DFT code", "energy_above_hull_meV_per_atom": 0, "magnetic_order": "none"}, "notes_on_the_results": {"notes": ["Charges from +2 to 0 were calculated, in a supercell of 80 atoms whose images lie 9.7 Å apart. There, at one mean-value k-point, away from Γ, VASP relaxed eight defect structures with PBEsol, and then, with r²SCAN, the best at each charge that the defect held. A relaxation stops, often at its first step in the second functional, once it is predicted to gain under 4 meV more in the first or 8 meV in the second, and that gain is counted. One that runs out of steps may have up to 50 meV left. The size correction (after Kumagai and Oba) uses a static permittivity of 19 to 27 by axis. Of three sites it is on the one that is lowest at a charge of +2, by 0.36 and 0.44 eV in PBEsol. Its other charges were started only there, and on another site its levels may differ.", "As the Fermi level rises through the gap, the defect's charge goes from +2 to +1, then 0. (+2/+1) lies 4.06 eV above the valence-band top and 1.87 eV below the conduction-band bottom. (+1/0) lies 5.69 eV above the valence-band top and 0.24 eV below the conduction-band bottom. No negative state was found to be stable in the gap.", "Counting from the valence-band top, the study from r²SCAN's energies, in HSE06's gap of 4.5 eV, has (+2/+1) at 3.70 eV; (+1/0) unsettled at 4.00 eV. That puts (+2/+1) 0.79 eV below HSE06's conduction-band bottom. That study's energy at a charge of +1 isn't plain r²SCAN's, whose self-interaction tends to spread a carrier. The trapped electron's energy is taken from its orbital, as calculated in the same structure without that carrier.", "At a charge of +2, its 2 nearest Ti (at first 1.80 to 1.99 Å away) move about 0.3 Å outwards, and its nearest Mg (at first 2.00 Å away) moves about 0.2 Å outwards. At a charge of +1, with one unpaired electron and 95% of the atoms' spin on one Ti, its 2 nearest Ti (at first 1.80 to 1.99 Å away) move about 0.25 Å outwards, and its nearest Mg (at first 2.00 Å away) moves about 0.2 Å outwards. At a charge of 0, its 2 nearest Ti (at first 1.80 to 1.99 Å away) move about 0.05 Å outwards, and its nearest Mg (at first 2.00 Å away) moves about 0.05 Å outwards.", "At a charge of +1, DD-RSH-CAM leaves a force of 1.2 eV/Å, net of any in the perfect cell, on an atom, so that state might gain up to some tenths of an eV by relaxing. With self-interaction taken out, the study in r²SCAN traps an electron 0.79 eV from the conduction-band bottom, at a charge of +1. Methods can differ by half an eV or more on such a carrier, even on one structure.", "No run was made at a negative charge, since the search stops where PBEsol shows no level of the defect's own for more electrons, so such a state isn't ruled out."]}, "run_times": {"this_property": ["Our DFT code, r²SCAN DFPT permittivity and Born charges with their ground state (16 atoms, 48 k-points, further k-points of its own for the field's response): 10 s on 16 vCPUs (AMD EPYC).", "Our DFT code, RPA@r²SCAN dielectric matrix at one q-point with its ground state (16 atoms, 5 k-points, 757 empty bands, 150 eV screening cutoff): 12 s on 16 vCPUs (AMD EPYC).", "Our DFT code, DD-RSH-CAM single point (16 atoms, 30 k-points): 30 s on 16 vCPUs (AMD EPYC).", "Our DFT code, DD-RSH-CAM's screened stand-in single point with band energies (16 atoms, 30 k-points, bands at 3 k-points): 44 s on 16 vCPUs (AMD EPYC).", "Our DFT code, r²SCAN single point (16 atoms, 48 k-points): 5 s on 4 vCPUs (AMD EPYC).", "Our DFT code, HSE06 single point with band energies (16 atoms, 30 k-points, bands at 3 k-points): 40 s on 16 vCPUs (AMD EPYC).", "Our DFT code, r²SCAN single point with band energies (16 atoms, 108 k-points, bands at 4 k-points): 7 s on 4 vCPUs (AMD EPYC).", "Our DFT code, r²SCAN DFPT Γ-point phonons, permittivity and Born charges with their ground state (16 atoms, 48 k-points, further k-points of its own for the field's response): 28 s on 16 vCPUs (AMD EPYC).", "pydefect, finite-size charge corrections, 15 runs: 2 to 7 s each on 4 vCPUs, summing to 47 s.", "Its runs, timed or not, include those on the perfect crystal, and the semilocal search for the defect's structures."]}}